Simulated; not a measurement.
{"material": "amorphous SiO₂/largely crystalline HfO₂ with an oxide layer of 50% Ge and 50% La", "family": "dipole layers between amorphous silica and largely crystalline hafnia", "design": {"dopant": "Ge", "codopant": "La", "share": 50}, "added_cations_1e14_per_cm2": {"Ge": 3.63, "La": 3.63}, "method": "Learned potentials made this structure. NEP89 quenched the two films, and PET-MAD relaxed them, and then, with every mass set to 25 u, melted the middle of the stack at 5000 K, held it at 3200 K for 4.5 ps, cooled it to 1400 K in 9 ps and then to 100 K, and relaxed it. r²SCAN at 500 eV (PAW, Γ point, dipole correction) then relaxed it for up to 12 steps, towards 0.12 eV/Å. Atoms tagged 0 stayed where the potentials put them, and those tagged 2 moved as one body. The undoped stacks' and crystalline oxides' values were calculated beforehand in the DFT code, with the same PAW files. A threshold shift is the vacuum step of a blank, which is the same stack with a layer of HfO₂, less this stack's.", "check_against_measurements": "This method missed its check: for six elements, differences between mean shifts were 0.32 V off, where 0.25 was allowed and predicting no change gives 0.44. That supports a large change's direction, and not its size. The other quantities are unchecked. No measured shift was compared for Ge.", "limits": "There is no silicon channel, gate metal or fixed charge, and the layer was put at the interface by hand. The potentials have no explicit long-range electrostatics. PET-MAD's energies favour large dipoles more than r²SCAN's do, so it probably exaggerates differences between layers. The slab's free faces can set its gap. The melt's height is fixed by an assumed volume for each oxide, which the added thickness mostly repeats.", "note": "This is one small glass. Its step scatters from glass to glass by 0.6 to 1.2 V, depending on the layer, so only the mean of many is a prediction. A state's shares are as the DFT code divides it among the atoms, and another division would give other shares.", "zero_of_the_shifts": "The blank only adds HfO₂ to HfO₂, which should shift nothing, yet its vacuum step lies 0.26 ± 0.05 V from that of the stack with no layer, for an unknown cause. So the zero of these shifts is unsure by about that much, and those from the blank were mostly more negative than the measured ones.", "threshold_shift_of_all_cells_V": {"mean": -0.325, "standard_error": 0.071, "cells": 128, "mean_from_the_stack_with_no_layer": -0.06}, "r2SCAN": {"vacuum_step_hafnia_less_silica_eV": -1.709, "slab_gap_eV": 3.97, "highest_filled_state_shares": {"O": 0.95, "Si": 0.02, "Hf": 0.01, "La": 0.02, "Ge": 0.01}, "lowest_empty_state_shares": {"O": 0.38, "Si": 0.0, "Hf": 0.61, "La": 0.0, "Ge": 0.0}, "threshold_shift_V": 0.091, "largest_force_left_eV_per_angstrom": 0.092, "dopants": {"Ge": {"effective_coordination_number": 4.41, "oxygen_bond_angstrom": 1.797, "share_of_its_oxygens_on_Si": 0.29, "share_of_its_oxygens_on_Hf": 0.59}, "La": {"effective_coordination_number": 5.21, "oxygen_bond_angstrom": 2.428, "share_of_its_oxygens_on_Si": 0.33, "share_of_its_oxygens_on_Hf": 0.57}}, "Si_O_Si_bridges": 42, "oxygens_on_one_Si": 12, "O_O_bonds": 0}, "structure_from_the_learned_potentials": {"cell_angstrom": [10.5, 10.5, 30.0], "elements": "O O O O O O Si Si O Si Si O Si Si O O O Si O O O O O Si O Si O O O O O O Si O O Si Si Si O Si O O O O Si O O O Si O O Si Si Si O Si O O O Si O Si O O O Si O O O Si O O O Hf O Hf O O Hf O O O O O Hf Hf O O O O O O Hf O Hf O O O O Hf O O O O O O Hf Hf Hf Hf O O Hf O O O Hf Hf O O O Hf O O O Hf Hf Hf O Hf O O O Hf Hf O O Hf O O O O O Hf O O O La Ge O La O O Ge O O O O O O Ge La O O La Ge", "tags": "0100101101011100000011111000011001011101100101010000111000100011111111112112211222121222121121121111222111121211222221222121222221211211121121111111111111111111111111", "positions_angstrom": [[6.141, 8.973, 7.737], [0.703, 9.392, 15.778], [9.391, 1.949, 9.496], [10.166, 5.298, 6.69], [1.162, 7.727, 10.196], [6.963, 2.756, 8.849], [8.335, 3.21, 9.639], [9.489, 6.252, 16.001], [1.742, 6.793, 5.918], [4.361, 8.696, 10.924], [8.683, 5.002, 7.297], [8.772, 0.116, 11.59], [8.601, 3.913, 12.698], [3.522, 7.679, 13.552], [5.403, 3.307, 6.891], [3.148, 7.397, 8.095], [1.824, 9.548, 8.42], [3.17, 6.574, 6.691], [3.683, 3.306, 8.869], [4.172, 9.455, 9.486], [4.974, 9.836, 11.919], [6.15, 4.604, 15.76], [9.514, 6.655, 11.011], [3.415, 3.624, 10.477], [5.238, 7.453, 10.426], [0.199, 6.823, 6.441], [8.494, 9.266, 7.012], [4.538, 7.1, 5.962], [6.724, 8.22, 5.441], [3.741, 2.433, 11.537], [2.297, 3.759, 13.353], [7.877, 6.436, 7.075], [0.592, 8.653, 9.006], [1.816, 3.911, 10.765], [10.077, 9.801, 9.49], [9.018, 0.39, 9.996], [0.474, 7.166, 11.535], [5.44, 9.705, 13.476], [7.638, 0.006, 9.251], [8.086, 6.577, 11.76], [2.481, 8.737, 14.215], [3.407, 5.007, 6.942], [8.854, 4.558, 8.87], [10.237, 3.721, 12.659], [5.357, 8.448, 6.38], [8.238, 5.482, 12.963], [4.016, 9.436, 6.722], [4.703, 10.477, 14.692], [8.147, 7.855, 6.23], [7.968, 3.675, 6.611], [6.979, 1.038, 6.903], [7.304, 10.127, 7.724], [3.4, 2.506, 13.147], [5.454, 5.88, 10.285], [6.954, 10.212, 13.495], [4.506, 4.257, 7.858], [0.11, 7.644, 7.843], [5.345, 5.358, 8.771], [7.808, 8.105, 12.253], [3.329, 9.028, 8.17], [9.567, 7.525, 5.463], [6.842, 2.643, 7.239], [8.087, 3.414, 11.232], [3.57, 6.037, 17.339], [3.322, 7.898, 11.932], [8.279, 9.6, 12.781], [4.342, 4.904, 10.99], [9.267, 9.583, 14.056], [6.983, 5.85, 10.822], [1.216, 4.298, 12.238], [1.194, 5.915, 12.268], [3.535, 9.475, 16.927], [10.388, 3.645, 24.557], [2.469, 0.007, 15.286], [10.322, 7.796, 20.37], [10.386, 10.335, 23.032], [5.137, 9.217, 22.744], [10.383, 5.328, 20.948], [5.411, 6.724, 20.48], [5.136, 6.495, 22.545], [5.137, 3.965, 22.735], [6.884, 3.646, 24.554], [3.333, 0.148, 20.822], [8.636, 9.22, 22.739], [4.97, 1.71, 20.383], [6.886, 5.084, 23.025], [10.389, 6.451, 24.497], [10.384, 1.202, 24.508], [6.843, 2.615, 20.727], [1.635, 9.215, 22.74], [6.345, 9.282, 17.142], [10.361, 2.733, 20.478], [1.636, 7.743, 24.129], [7.018, 7.889, 20.801], [3.656, 4.624, 18.745], [8.637, 3.97, 22.743], [9.759, 4.636, 15.862], [3.508, 5.767, 20.639], [2.055, 8.184, 19.246], [6.925, 9.267, 19.156], [5.144, 1.244, 22.548], [8.636, 6.498, 22.542], [3.383, 8.891, 24.559], [8.001, 6.8, 16.034], [10.374, 6.853, 14.676], [0.041, 6.767, 17.164], [5.296, 0.402, 16.636], [1.636, 2.496, 24.133], [1.492, 6.662, 20.444], [5.136, 7.744, 24.131], [5.119, 0.464, 18.774], [1.869, 0.731, 18.61], [10.388, 5.082, 23.025], [3.387, 6.449, 24.501], [1.641, 6.492, 22.543], [10.385, 8.893, 24.556], [3.386, 10.33, 23.03], [8.583, 1.309, 20.306], [6.886, 6.452, 24.5], [6.887, 8.894, 24.557], [8.637, 1.25, 22.548], [1.536, 1.47, 20.522], [1.638, 3.963, 22.739], [8.893, 5.005, 19.016], [3.388, 3.643, 24.556], [3.387, 5.081, 23.026], [8.636, 7.748, 24.127], [5.138, 2.498, 24.13], [3.389, 1.201, 24.5], [8.67, 6.692, 20.362], [1.632, 1.243, 22.55], [3.472, 1.403, 16.517], [6.899, 0.088, 20.824], [6.887, 10.336, 23.032], [6.99, 3.975, 19.266], [8.572, 10.448, 18.806], [0.353, 2.974, 18.009], [8.637, 2.497, 24.134], [4.918, 8.349, 19.417], [10.393, 0.227, 20.875], [6.891, 1.203, 24.508], [1.494, 5.104, 19.124], [2.72, 3.643, 17.247], [3.408, 9.575, 18.898], [3.134, 2.764, 20.304], [0.942, 1.452, 16.006], [7.843, 3.082, 13.907], [5.743, 6.809, 16.31], [10.457, 4.148, 19.373], [0.416, 8.414, 12.544], [10.322, 8.877, 18.149], [5.676, 5.644, 18.772], [8.206, 2.526, 18.561], [6.235, 3.171, 14.839], [5.12, 8.13, 13.877], [4.807, 2.867, 13.885], [8.263, 7.802, 18.689], [5.155, 3.175, 18.871], [6.964, 5.3, 20.908], [2.644, 1.2, 13.675], [0.196, 8.552, 14.306], [1.93, 5.48, 15.862], [6.605, 1.836, 15.963], [3.432, 6.296, 14.332], [9.186, 2.478, 16.363], [1.929, 2.076, 17.32]]}, "structure_after_r2SCAN": {"cell_angstrom": [10.5, 10.5, 30.0], "elements": "O O O O O O Si Si O Si Si O Si Si O O O Si O O O O O Si O Si O O O O O O Si O O Si Si Si O Si O O O O Si O O O Si O O Si Si Si O Si O O O Si O Si O O O Si O O O Si O O O Hf O Hf O O Hf O O O O O Hf Hf O O O O O O Hf O Hf O O O O Hf O O O O O O Hf Hf Hf Hf O O Hf O O O Hf Hf O O O Hf O O O Hf Hf Hf O Hf O O O Hf Hf O O Hf O O O O O Hf O O O La Ge O La O O Ge O O O O O O Ge La O O La Ge", "tags": "0100101101011100000011111000011001011101100101010000111000100011111111112112211222121222121121121111222111121211222221222121222221211211121121111111111111111111111111", "positions_angstrom": [[6.141, 8.973, 7.737], [0.771, 9.598, 15.667], [9.391, 1.949, 9.496], [10.166, 5.298, 6.69], [1.214, 7.715, 10.154], [6.963, 2.756, 8.849], [8.339, 3.207, 9.626], [9.59, 6.426, 15.932], [1.742, 6.793, 5.918], [4.398, 8.718, 10.9], [8.683, 5.002, 7.297], [8.806, 0.159, 11.575], [8.664, 3.979, 12.633], [3.551, 7.74, 13.498], [5.403, 3.307, 6.891], [3.148, 7.397, 8.095], [1.824, 9.548, 8.42], [3.17, 6.574, 6.691], [3.683, 3.306, 8.869], [4.172, 9.455, 9.486], [5.04, 9.882, 11.838], [6.174, 4.744, 15.591], [9.547, 6.707, 10.952], [3.43, 3.659, 10.453], [5.262, 7.466, 10.415], [0.199, 6.823, 6.441], [8.494, 9.266, 7.012], [4.538, 7.1, 5.962], [6.724, 8.22, 5.441], [3.782, 2.451, 11.464], [2.358, 3.797, 13.292], [7.877, 6.436, 7.075], [0.592, 8.653, 9.006], [1.838, 3.965, 10.725], [10.077, 9.801, 9.49], [9.024, 0.398, 9.984], [0.507, 7.203, 11.498], [5.496, 9.775, 13.385], [7.638, 0.006, 9.251], [8.125, 6.626, 11.709], [2.492, 8.776, 14.184], [3.407, 5.007, 6.942], [8.854, 4.558, 8.87], [10.289, 3.758, 12.596], [5.357, 8.448, 6.38], [8.316, 5.542, 12.913], [4.016, 9.436, 6.722], [4.748, 10.583, 14.554], [8.147, 7.855, 6.23], [7.968, 3.675, 6.611], [6.979, 1.038, 6.903], [7.304, 10.127, 7.724], [3.461, 2.553, 13.066], [5.474, 5.894, 10.279], [7.009, 10.262, 13.45], [4.506, 4.257, 7.858], [0.11, 7.644, 7.843], [5.345, 5.358, 8.771], [7.834, 8.146, 12.212], [3.329, 9.028, 8.17], [9.567, 7.525, 5.463], [6.842, 2.643, 7.239], [8.097, 3.446, 11.207], [3.722, 6.283, 17.232], [3.33, 7.969, 11.895], [8.327, 9.629, 12.746], [4.355, 4.934, 10.986], [9.318, 9.611, 14.009], [7.006, 5.877, 10.805], [1.265, 4.349, 12.204], [1.218, 5.963, 12.252], [3.662, 9.675, 16.804], [10.617, 4.0, 24.34], [2.553, 0.141, 15.182], [10.546, 8.083, 20.201], [10.615, 10.69, 22.814], [5.366, 9.572, 22.527], [10.606, 5.631, 20.734], [5.615, 7.018, 20.264], [5.365, 6.85, 22.328], [5.366, 4.32, 22.518], [7.114, 4.001, 24.337], [3.561, 0.484, 20.632], [8.865, 9.576, 22.521], [5.227, 1.99, 20.167], [7.115, 5.439, 22.808], [10.618, 6.806, 24.279], [10.613, 1.557, 24.291], [7.09, 2.938, 20.537], [1.865, 9.57, 22.522], [6.494, 9.476, 16.966], [10.565, 3.054, 20.271], [1.865, 8.098, 23.911], [7.224, 8.193, 20.585], [3.871, 4.839, 18.6], [8.866, 4.325, 22.525], [9.88, 4.818, 15.779], [3.718, 6.037, 20.48], [2.264, 8.474, 19.096], [7.129, 9.552, 18.945], [5.373, 1.599, 22.33], [8.866, 6.853, 22.325], [3.612, 9.246, 24.341], [8.09, 6.915, 15.961], [10.468, 6.993, 14.6], [0.151, 6.988, 17.069], [5.425, 0.562, 16.448], [1.866, 2.851, 23.916], [1.713, 6.933, 20.238], [5.365, 8.1, 23.914], [5.314, 0.736, 18.561], [2.058, 0.993, 18.443], [10.618, 5.437, 22.808], [3.616, 6.804, 24.283], [1.87, 6.848, 22.325], [10.614, 9.248, 24.338], [3.615, 10.685, 22.813], [8.802, 1.621, 20.085], [7.115, 6.807, 24.282], [7.116, 9.249, 24.34], [8.867, 1.605, 22.33], [1.747, 1.814, 20.312], [1.867, 4.318, 22.521], [9.101, 5.302, 18.823], [3.617, 3.998, 24.338], [3.616, 5.436, 22.808], [8.865, 8.103, 23.91], [5.367, 2.853, 23.912], [3.618, 1.556, 24.282], [8.888, 7.001, 20.156], [1.862, 1.598, 22.333], [3.601, 1.588, 16.306], [7.09, 0.425, 20.599], [7.116, 10.691, 22.815], [7.208, 4.279, 19.071], [8.773, 10.76, 18.586], [0.564, 3.251, 17.798], [8.866, 2.852, 23.917], [5.114, 8.654, 19.263], [10.618, 0.552, 20.662], [7.12, 1.558, 24.29], [1.708, 5.373, 18.905], [2.97, 3.839, 17.109], [3.6, 9.86, 18.764], [3.36, 3.081, 20.081], [1.075, 1.646, 15.867], [7.925, 3.164, 13.85], [5.831, 6.966, 16.127], [10.661, 4.445, 19.137], [0.46, 8.495, 12.45], [10.536, 9.175, 18.01], [5.872, 5.914, 18.578], [8.424, 2.828, 18.364], [6.299, 3.295, 14.72], [5.143, 8.214, 13.813], [4.887, 2.904, 13.772], [8.497, 8.122, 18.505], [5.402, 3.431, 18.685], [7.184, 5.621, 20.699], [2.688, 1.235, 13.533], [0.317, 8.672, 14.213], [2.006, 5.686, 15.866], [6.721, 1.99, 15.846], [3.494, 6.35, 14.25], [9.341, 2.65, 16.181], [2.112, 2.309, 17.13]]}, "run_times": ["melt and quench of 2 cells with the learned potential PET-MAD, 64 runs (166 atoms): 2,904 to 7,029 s each on 4 vCPUs (AMD EPYC, Intel Xeon).", "r²SCAN relaxation, 128 runs (166 atoms): 100 to 1,535 s each on 16 vCPUs (AMD EPYC, Intel Xeon).", "HSE06 single point, 4 runs (166 atoms): 404 to 807 s each on 16 vCPUs (AMD EPYC, Intel Xeon)."]}